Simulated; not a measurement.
{"formula": "La4SnTe2Se", "space_group": "P2/m", "property": "electric field gradients and quadrupole couplings", "method": {"name": "r²SCAN+rVV10", "program": "dft", "known_error": "In our tests on 74 crystals, 83 quadrupole couplings of various elements lay typically 10% from the measured ones, and within 25% four times in five, though small ones can be far off."}, "notes": ["The gradients are for atoms at rest. Vzz is the tensor's principal value of largest size. A coupling is the size of eQVzz/h, for the isotope's tabulated quadrupole moment Q (Stone, IAEA, INDC(NDS)-0833, 2021). A site's number counts its element's sites in the structure's order.", "Spin–orbit coupling is left out, which can move the gradients at and beside Sn and Te. In our tests it moved some heavy elements' by next to nothing, and Bi's in Bi₂Se₃ by over half."], "caution": "Some of these results are doubtful; see the notes after them.", "structure": {"cell": {"a": 7.784, "b": 4.53, "c": 7.92, "beta": 109.4}, "sites": [["La", "2m", 0.2592, 0, 0.7679], ["La", "2n", 0.2494, 0.5, 0.2369], ["Sn", "1a", 0, 0, 0], ["Te", "1f", 0, 0.5, 0.5], ["Te", "1g", 0.5, 0, 0.5], ["Se", "1e", 0.5, 0.5, 0]], "relaxed_in": "r²SCAN+rVV10", "starting_structure": "a calculated one from the Alexandria database"}, "values": {"sites": {"La1": {"Vzz_1e21_V_per_m2": -5.74, "asymmetry": 0.01, "Vzz_axis": "along its bonds to Sn and Te", "isotope": "139La", "quadrupole_coupling_size_MHz": 28.6, "highest_NQR_line_MHz": 6.13}, "La2": {"Vzz_1e21_V_per_m2": 5.73, "asymmetry": 0.13, "Vzz_axis": "along its bonds to Se and Te", "isotope": "139La", "quadrupole_coupling_size_MHz": 28.5, "highest_NQR_line_MHz": 6.11}, "Sn": {"Vzz_1e21_V_per_m2": 1.17, "asymmetry": 0.49}, "Te1": {"Vzz_1e21_V_per_m2": -2.52, "asymmetry": 0.96}, "Te2": {"Vzz_1e21_V_per_m2": -3.1, "asymmetry": 0.47}, "Se": {"Vzz_1e21_V_per_m2": -2.11, "asymmetry": 0.1}}}, "ground_state": {"method": "r²SCAN+rVV10", "program": "dft", "energy_above_hull_meV_per_atom": 18, "magnetic_order": "none"}, "notes_on_the_results": {"notes": ["At Sn, Te1, Te2 and Se, a coarser mesh of k-points may change the gradient by up to a quarter, or by 0.04 × 10²¹ V/m² where it is small.", "Where the asymmetry is near 1, Vzz's sign and axis say little."]}, "run_times": {"this_property": ["r²SCAN+rVV10 single point with electric field gradients, 2 runs (8 atoms): 29 s (686 k-points) and 62 s (1,458 k-points) on 16 vCPUs (AMD EPYC)."]}}